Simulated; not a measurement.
{"step": "Ru(CH3C(O)CC(CH3)O)(acac)* → Ru(acac)* + CH3C(O)CC(CH3)O*", "abbreviations": {"acac": "acetylacetonate, C5H7O2"}, "face": "RuAl(100)", "about": "Part of a network of reactions for the thermal atomic layer deposition of RuAl on itself. The slab was cut from the crystal at rev-vdW-DF2's lattice (a = 2.993 Å), and is 8.8 Å thick, with its lowest 57% of atoms held and Al outermost. In rev-vdW-DF2 it had the lowest surface energy of 8 endings of 5 low-index faces that aren't polar, each in its smallest cell, at chemical potentials midway between those of the film's equilibria with its two neighbouring solids. In rev-vdW-DF2's tests of this slab with Cl, CO and an adatom, a finer k-mesh than the energies' moved an energy of adsorption by up to 0.02 eV (0.9%), a wider cell (where the site was the same) by 0.02 eV (0.9%), and more held layers by 0.02 eV (1.2%), where the percentages are of those energies' mean size.", "method": "Plane-wave PAW DFT in our DFT code. rev-vdW-DF2 made the structures and vibrations, from starts that learned potentials proposed, and r²SCAN+rVV10, optB88-vdW and RPBE are single points on those structures. optB88-vdW is close kin to rev-vdW-DF2, so their agreement shows little, and RPBE has no dispersion, so it binds large fragments too weakly. A star marks what is adsorbed. Each fragment is alone in its cell on a clean face, where a film that grows is crowded and rough. Energies are electronic, with no zero-point energy unless they say so. The slab is Al72Ru54, with its lowest 72 atoms held, in a cell of 1.61 nm² by 27.5 Å, with a dipole correction. Its k-mesh is 2×2 shifted for structures and 3×3 for energies, which are extrapolated from a Gaussian smearing of 0.2 eV. Each energy had a search for lower electronic states. rev-vdW-DF2's also tested for a magnet, and the other methods have spin only where it found one. Wavenumbers are with the slab held still, so by the reduced mass the stretch of a bond to one of its atoms is too low, by up to about half where that atom is much the lighter. Reactants and products are each at their lowest found, and apart, from runs that aren't among those timed here. Atoms count as bonded within 1.22 times the sum of their covalent radii plus 0.1 Å, and hollows of different stacking aren't told apart.", "search": "The learned potential PET-MAD began 32 scans, and refined the lowest, which it also tried at 24 other places. Another learned potential climbed from 32 copies of the lowest tops. A second search began from a low pose of Ru(CH3C(O)CC(CH3)O)(acac)* that DFT had relaxed. DFT tried 3 of the lowest paths, and a lower one may exist. Moves between sites and conformers are taken to be faster than the step. One calculator jumped between all these structures, which is the likely cause of any warning on its trajectory's energy.", "known_errors": ["Against 15 barriers of small molecules on Ru, Rh, Ir and NiAl, derived from measurements (three are those of functionals that match molecular beams, one of them RPBE), the mean absolute error was 0.41 eV (46% of the mean size) in rev-vdW-DF2, 0.50 (55%) in r²SCAN+rVV10, 0.35 (39%) in optB88-vdW and 0.16 (18%) in RPBE. On average rev-vdW-DF2 put the 7 from the gas 0.56 eV (77%) too low, the 5 splittings on the surface 0.29 eV (31%) too low and the 3 recombinations 0.28 eV (22%) too high. In rev-vdW-DF2, 29 differences between them of over 0.2 eV (0.87 on average) were 58% off, and 86% had the right sign. So rev-vdW-DF2 missed our pass mark (0.2 eV and 25%, with differences under 50% off and 85% right in sign). RPBE met it. Trends between faces are barely tested. No measured case had a halogen, a precursor or a large ligand, or was on Mo or a silicide.", "In all 26 whole reactions that were checked against tabulated enthalpies (of metal halides, carbonyls and RuO₄), all four methods put the way from the gaseous precursor to the film too far uphill, by a mean 1.6 to 1.9 eV a molecule (47% to 57% of the mean size). Their spread doesn't show this error, and how it's shared among the steps is unknown.", "A random 162 steps were searched again on PET-MAD alone, about three times as hard and from another seed. In rev-vdW-DF2 its top was over 0.1 eV lower (about 14% of a typical barrier) in 24, and that much higher in 11. Only 10 of the lower ones were converged saddles that lead to the products, and those were at most 0.5 eV lower.", "As a test of the program alone, VASP made r²SCAN+rVV10 single points on the same structures for 1099 steps of smaller fragments without spin. Its barriers differed from our DFT code's by a mean 0.004 eV (0.6% of their mean size), and by at most 0.03."], "outcome": "The top is a saddle that was converged on DFT's forces, with a negative curvature along its mode. DFT relaxations from its two sides gave the structures before and after it. Those could stop at 0.05 eV/Å, so either may be a shelf and no true minimum.", "top_above_the_reactants_eV": {"rev-vdW-DF2": 1.27, "r²SCAN+rVV10": 1.37, "optB88-vdW": 1.2, "RPBE": 0.95, "range": "0.42 eV, 35% of their mean size (0.17 eV without RPBE)"}, "reaction_energy_eV": {"rev-vdW-DF2": 0.51, "r²SCAN+rVV10": 0.7, "optB88-vdW": 0.43, "RPBE": -0.03, "range": "0.73 eV, 175% of their mean size (0.27 eV without RPBE)", "signs": "too near zero to tell"}, "rates": {"about": "By transition-state theory, at kT/h over the highest in free energy of the top and the two sides, with no tunnelling, diffusion or count of equivalent paths. Where two fragments meet, a constant is per site, and is to be multiplied by both coverages. The adsorbate's atoms vibrate harmonically on a rigid slab, with imaginary modes and those under 50 cm⁻¹ raised to that, which understates the entropy of what is loosely bound.", "°C": [200, 300, 400], "forward": {"rev-vdW-DF2_zero_point_change_to_the_top_eV": -0.02, "rev-vdW-DF2_prefactor_over_the_top_at_300_°C_per_s": "4.2e+13", "log10_rate_constant_per_s": {"rev-vdW-DF2": [0.2, 2.6, 4.3], "r²SCAN+rVV10": [-0.9, 1.7, 3.5], "optB88-vdW": [0.9, 3.2, 4.8], "RPBE": [3.6, 5.4, 6.7], "range": [4.5, 3.7, 3.2], "range_without_RPBE": [1.8, 1.5, 1.3]}}, "backward": {"rev-vdW-DF2_zero_point_change_to_the_top_eV": -0.01, "rev-vdW-DF2_prefactor_over_the_top_at_300_°C_per_s": "3.1e+12", "log10_rate_constant_per_s": {"rev-vdW-DF2": [4.5, 5.9, 6.9], "r²SCAN+rVV10": [5.4, 6.7, 7.5], "optB88-vdW": [4.4, 5.8, 6.8], "RPBE": [2.2, 4.0, 5.2], "range": [3.2, 2.7, 2.3], "range_without_RPBE": [1.0, 0.9, 0.7]}}}, "in_rev-vdW-DF2": {"apart": {"Ru(CH3C(O)CC(CH3)O)(acac)*": "Ru to 4 Al and 1 Ru; O to 1 Al (×4); C to 1 Al", "Ru(acac)*": "Ru to 4 Al and 1 Ru; O to 1 Al (×2)", "CH3C(O)CC(CH3)O*": "O to 1 Al (×2); C to 1 Al"}, "along_the_path": {"before": {"eV_against_the_top_on_the_structures_mesh": -1.25, "parting_Ru1–O28_Å": 2.36, "bonded": "Ru to 4 Al and 1 Ru; O to 1 Al (×4); C to 1 Al"}, "top": {"eV_against_the_top_on_the_structures_mesh": 0.0, "parting_Ru1–O28_Å": 3.77, "bonded": "Ru to 4 Al and 1 Ru; O to 1 Al (×4); C to 1 Al"}, "after": {"eV_against_the_top_on_the_structures_mesh": -0.51, "parting_Ru1–O28_Å": 4.3, "bonded": "Ru to 4 Al and 1 Ru; O to 1 Al (×4); C to 1 Al"}}, "at_the_top": {"bonds_to_the_slab_Å": {"Ru1–Al(s)": [2.34, 2.38, 2.93, 3.15], "Ru1–Ru(s)": [2.89], "O7–Al(s)": [1.82], "O15–Al(s)": [1.82], "O21–Al(s)": [1.86], "C22–Al(s)": [1.99], "O28–Al(s)": [1.86]}, "own_bonds_Å": {"C2–C6": 1.5, "C6–O7": 1.32, "Ru1–C8": 2.22, "C6–C8": 1.41, "Ru1–C10": 2.12, "C8–C10": 1.45, "C10–C11": 1.52, "C10–O15": 1.36, "C16–C20": 1.51, "C20–O21": 1.31, "C20–C22": 1.4, "C22–C23": 1.41, "C23–C24": 1.51, "C23–O28": 1.31}, "bader_charge_e": -4.33, "bader_charges_e": {"Ru1": -0.97, "C2": 0.02, "C6": 0.66, "O7": -1.35, "C8": -0.12, "C10": 0.52, "C11": 0.01, "O15": -1.32, "C16": 0.02, "C20": 0.67, "O21": -1.34, "C22": -0.61, "C23": 0.69, "C24": 0.01, "O28": -1.34}, "work_function_eV": {"clean": 3.39, "with_it": 3.42}, "d_band_centre_of_the_bonded_atoms_when_clean_eV": -1.23, "largest_move_of_a_slab_atom_Å": 0.28, "wavenumbers_cm-1": "110i 43 46 62 67 86 105 108 116 124 129 150 156 162 182 187 197 210 212 257 272 292 300 338 349 384 406 412 454 480 534 560 581 586 598 615 624 790 830 837 886 949 966 974 988 994 996 1002 1012 1015 1095 1193 1254 1263 1275 1329 1330 1338 1340 1347 1355 1400 1407 1409 1411 1412 1421 1428 1442 1472 1475 2896 2915 2932 2938 2958 2961 2981 2987 3004 3016 3032 3053 3063", "structure_Å": "Ru1 0.00 0.00 1.56; C2 -2.93 -1.22 3.70; H3 -3.25 -2.01 3.00; H4 -2.21 -1.64 4.42; H5 -3.83 -0.90 4.25; C6 -2.38 -0.05 2.93; O7 -3.19 0.39 1.99; C8 -1.19 0.57 3.35; H9 -0.73 0.14 4.24; C10 -0.51 1.69 2.73; C11 0.77 2.12 3.43; H12 1.37 1.27 3.78; H13 0.51 2.74 4.31; H14 1.39 2.73 2.76; O15 -1.11 2.70 2.04; C16 5.09 -1.06 4.07; H17 6.18 -1.22 4.04; H18 4.94 -0.13 4.66; H19 4.62 -1.90 4.59; C20 4.60 -0.86 2.66; O21 5.34 0.00 2.00; C22 3.58 -1.61 2.05; C23 2.55 -2.35 2.67; C24 2.03 -2.12 4.06; H25 2.47 -1.24 4.55; H26 2.21 -3.02 4.68; H27 0.94 -2.00 4.00; O28 1.86 -3.25 2.02; Ru(s) -0.67 0.49 -1.20; Al(s) -0.70 2.54 0.27; Al(s) 1.66 0.57 0.01; Al(s) -2.80 0.47 0.21; Al(s) -0.81 -1.71 0.11; Al(s) 5.63 0.41 0.21; Al(s) 3.56 -1.61 0.06; Al(s) 1.52 -3.63 0.23"}}, "notes": ["Whatever has over nine atoms other than H is in a wider cell than the rest. Each energy is taken against its own cell's clean slab."], "run_times": ["a search for a fragment's poses with the learned potential PET-MAD (154 atoms): 2,055 s on 16 vCPUs (AMD EPYC).", "a search for a step's saddles with the learned potential PET-MAD, 2 runs (154 atoms): 2,561 to 5,368 s each on 16 vCPUs (Intel Xeon).", "rev-vdW-DF2 search for a saddle and its ends in our DFT code, with the learned potential PET-MAD choosing the steps, 2 runs (154 atoms): 1,993 to 2,089 s each on 16 vCPUs (AMD EPYC).", "rev-vdW-DF2 relaxation of a slab in our DFT code (126 atoms): 84 s on 16 vCPUs (AMD EPYC).", "rev-vdW-DF2 single point on a slab in our DFT code, with a search for lower electronic states, 3 runs (126 to 154 atoms): 52 to 591 s each on 16 vCPUs (AMD EPYC).", "r²SCAN+rVV10 single point on a slab in our DFT code, with a search for lower electronic states, 2 runs (126 to 154 atoms): 320 to 325 s each on 16 vCPUs (AMD EPYC).", "optB88-vdW single point on a slab in our DFT code, with a search for lower electronic states, 2 runs (126 to 154 atoms): 91 to 101 s each on 16 vCPUs (AMD EPYC).", "RPBE single point on a slab in our DFT code, with a search for lower electronic states, 2 runs (126 to 154 atoms): 63 to 65 s each on 16 vCPUs (AMD EPYC).", "searches for saddles and their ends with a learned potential, and not DFT (154 atoms): 35 s on one shared H100.", "rev-vdW-DF2 force constants of an adsorbate by finite differences in our DFT code, 5 runs (154 atoms): 1,044 to 3,307 s each on 16 vCPUs (AMD EPYC, Intel Xeon)."]}